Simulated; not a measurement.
{"formula": "CaFeOSe", "space_group": "Cmc2_1", "property": "band gap", "method": {"name": "HSE06, without phonons or spin–orbit coupling", "program": "dft", "known_error": "In our tests on 44 magnetic insulators of 3d metals, HSE06 missed the measured gap, mostly an edge of absorption, by 0.7 eV on average, and was usually too wide."}, "notes": ["HSE06's band edges were sought on its k-mesh, at points where the ground state's bands lie at or near their edges, and where its own levels pointed to a narrower gap. So a place that symmetry doesn't fix is usually taken from those bands, and is only rough.", "Excitations within a partly filled d shell can absorb light far below this gap.", "Coordinates of k are in the reciprocal axes of the conventional cell.", "The remaining notes are on the crystal's structure and ground state.", "r²SCAN can choose the wrong magnetic order, or give one to a crystal that really has none.", "r²SCAN puts the magnetic metals Cr, Fe and Co too low in energy beside many of their compounds, so this crystal's energy above the hull may be too high."], "structure": {"cell": {"a": 3.907, "b": 13.053, "c": 5.897}, "sites": [["Ca", "4a", 0, 0.168, 0], ["Fe", "4a", 0, 0.4571, 0.1395], ["O", "4a", 0, 0.4253, 0.4539], ["Se", "4a", 0, 0.1532, 0.4969]], "relaxed_in": "r²SCAN", "starting_structure": "a calculated one from the Open Quantum Materials Database"}, "values": {"band_gap_eV": 3.03, "gap_type": "indirect", "valence_top_at": "near k = (0.17, 0.5, 0)", "conduction_bottom_at": "Γ", "least_direct_gap_eV": 3.1, "least_direct_gap_at": "Γ"}, "measured": ["Measured: band gap 2.11 eV (polar orthorhombic layered polymorph (Cmc21), powder, diffuse reflectance UV-visible spectroscopy)."], "ground_state": {"method": "r²SCAN", "program": "dft", "energy_above_hull_meV_per_atom": 45, "band_gap_eV": 1.33, "magnetic_order": "antiferromagnetic"}, "run_times": {"this_property": ["HSE06 single point with band energies (8 atoms, 48 k-points, bands at 1 k-point, spin-polarised): 52 s on 16 vCPUs (Intel Xeon)."]}}